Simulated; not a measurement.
{"formula": "Y3ScAu2", "space_group": "Pmc2_1", "property": "Bader charges", "method": {"name": "r²SCAN, with Bader's analysis of the density", "program": "our DFT code", "known_error": "In our tests on over 100 crystals, our DFT code's and VASP's mean charges of an element differed by 0.01 e in the median, and by about 0.3 e at most, in perchlorates, where our DFT code's match a calculation with all the electrons."}, "notes": ["Sites are numbered by element in the order of the structure's list, and are given only where an element's atoms differ by 0.05 e or more.", "A Bader charge is not an oxidation state: in a salt it's usually smaller, and in an alloy it also counts how the atoms share the space.", "Our own script averages the atoms' charges, and gives any maximum of the density on a bond between two like atoms of a non-metal or metalloid to those atoms.", "Electrons between the atoms, as in an electride, count as an atom's unless the density has a maximum there.", "The values leave out spin–orbit coupling."], "values": {"mean_charges_e": {"Y": 1.49, "Sc": 1.37, "Au": -2.92}, "charges_of_unlike_sites_e": {"Y1": 1.46, "Y2": 1.53, "Y3": 1.49}, "mean_basin_volumes_Å3": {"Y": 17.9, "Sc": 15.2, "Au": 41.1}}, "structure": {"cell": {"a": 4.935, "b": 8.882, "c": 6.902}, "sites": [["Y", "2a", 0, 0.0726, 0], ["Y", "2a", 0, 0.3412, 0.3551], ["Y", "2b", 0.5, 0.1725, 0.6587], ["Sc", "2b", 0.5, 0.4243, 0.0187], ["Au", "2a", 0, 0.3448, 0.7737], ["Au", "2b", 0.5, 0.1582, 0.2423]], "relaxed_in": "r²SCAN", "starting_structure": "a calculated one from the Alexandria database"}, "ground_state": {"method": "r²SCAN", "program": "our DFT code", "energy_above_hull_meV_per_atom": 47, "magnetic_order": "none"}, "run_times": {"this_property": ["Our DFT code, r²SCAN single point with Bader charges (12 atoms, 280 k-points): 65 s on 4 vCPUs (AMD EPYC)."]}}